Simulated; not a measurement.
{"formula": "Ba3Pt8Ag", "space_group": "R3m", "property": "Bader charges", "method": {"name": "r²SCAN, with Bader's analysis of the density", "program": "our DFT code", "known_error": "In our tests on over 100 crystals, our DFT code's and VASP's mean charges of an element differed by 0.01 e in the median, and by about 0.3 e at most, in perchlorates, where our DFT code's match a calculation with all the electrons."}, "notes": ["Sites are numbered by element in the order of the structure's list, and are given only where an element's atoms differ by 0.05 e or more.", "A Bader charge is not an oxidation state: in a salt it's usually smaller, and in an alloy it also counts how the atoms share the space.", "Our own script averages the atoms' charges, and gives any maximum of the density on a bond between two like atoms of a non-metal or metalloid to those atoms.", "Electrons between the atoms, as in an electride, count as an atom's unless the density has a maximum there.", "The values leave out spin–orbit coupling."], "values": {"mean_charges_e": {"Ba": 1.26, "Pt": -0.5, "Ag": 0.25}, "charges_of_unlike_sites_e": {"Pt1": -0.4, "Pt2": -0.62, "Pt3": -0.49, "Pt4": -0.52}, "mean_basin_volumes_Å3": {"Ba": 21.1, "Pt": 20.2, "Ag": 18.6}}, "structure": {"cell": {"a": 5.559, "c": 27.254}, "sites": [["Ba", "3a", 0, 0, 0], ["Ba", "3a", 0, 0, 0.1272], ["Ba", "3a", 0, 0, 0.5071], ["Pt", "3a", 0, 0, 0.3146], ["Pt", "3a", 0, 0, 0.8151], ["Pt", "9b", 0.1661, 0.8339, 0.9008], ["Pt", "9b", 0.1681, 0.8319, 0.396], ["Ag", "3a", 0, 0, 0.631]], "relaxed_in": "r²SCAN", "starting_structure": "a calculated one from the Alexandria database"}, "ground_state": {"method": "r²SCAN", "program": "our DFT code", "energy_above_hull_meV_per_atom": 26, "magnetic_order": "none"}, "run_times": {"this_property": ["Our DFT code, r²SCAN single point with Bader charges (12 atoms, 392 k-points): 1.7 min on 4 vCPUs (Intel Xeon)."]}}